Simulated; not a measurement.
{"formula": "K2Ag2TiS4", "space_group": "C222", "property": "band gap", "method": {"name": "HSE06, without phonons or spin–orbit coupling, but for the values that name the coupling", "program": "dft", "known_error": "In our tests on nine compounds of Cu with an early transition metal, HSE06 was usually too wide, by 0.3 eV on average, and in two such oxides of Ag it was within 0.25."}, "notes": ["Coordinates of k are in the reciprocal axes of the conventional cell."], "structure": {"cell": {"a": 5.891, "b": 12.832, "c": 5.855}, "sites": [["K", "4k", 0.25, 0.25, 0.2634], ["Ag", "2a", 0, 0, 0], ["Ag", "2c", 0.5, 0, 0.5], ["Ti", "2b", 0, 0.5, 0], ["S", "8l", 0.2182, 0.39, 0.7818]], "relaxed_in": "r²SCAN+rVV10", "starting_structure": "a guess, made by putting other elements into a structure that a learned potential had relaxed, and scaling its cell"}, "values": {"band_gap_eV": 2.42, "gap_type": "indirect", "valence_top_at": "zone-boundary point k = (0.5, 0.5, 0.5)", "conduction_bottom_at": "zone-boundary point k = (0, 1, 0)", "least_direct_gap_eV": 2.85, "least_direct_gap_at": "zone-boundary point k = (0, 0, 0.5)", "band_gap_with_spin_orbit_eV": 2.41}, "ground_state": {"method": "r²SCAN+rVV10", "program": "dft", "energy_above_hull_meV_per_atom": 0, "band_gap_eV": 1.78, "magnetic_order": "none"}, "notes_on_the_results": {"notes": ["The gap with spin–orbit coupling is HSE06's, less the 0.01 eV that the coupling takes from the gap in r²SCAN on this structure."]}, "run_times": {"this_property": ["HSE06 single point with band energies (9 atoms, 48 k-points, bands at 6 k-points): 23 s on 16 vCPUs (Intel Xeon).", "r²SCAN single point, 2 runs (9 atoms): 13 s (48 k-points) and 23 s (200 k-points) on 4 vCPUs (Intel Xeon).", "r²SCAN single point with band energies, 2 runs (9 atoms, 48 k-points): 13 s (bands at 13 k-points) and 26 s (bands at 59 k-points) on 4 vCPUs (Intel Xeon).", "r²SCAN+SOC single point with band energies (9 atoms, 48 k-points, with a search for the band edges over many further k-points): 41 s on 16 vCPUs (Intel Xeon).", "Together these used 22 vCPU-minutes.", "Of these, the runs added for a study of the band edges with spin–orbit coupling (methods run: r²SCAN, r²SCAN+SOC) used 16 vCPU-minutes.", "A calculation may also rest on runs that weren't added for it."]}}